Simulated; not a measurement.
{"formula": "Ba2RhAg", "space_group": "R3m", "property": "plasma frequency and Fermi velocity", "method": {"name": "r²SCAN+rVV10", "program": "The DFT code and BoltzTraP2 26.3.1", "known_error": "In our tests on 28 metals, its plasma frequencies missed the measured ones by 13% in the median and were mostly too high, most of all in the magnets Fe and FeSn, at 1.7 and 2.6 times the measured."}, "notes": ["BoltzTraP2 interpolated the bands from 2891 irreducible k-points. The sums over the Fermi surface are at 300 K, without spin–orbit coupling. The plasma frequency is Drude's, unscreened. All electrons are taken to have one mean free path λ, which isn't calculated. Correlations that make electrons heavier are left out."], "values": {"plasma_frequency_eV": 1.81, "rms_fermi_velocity_1e5_m_per_s": 4.33, "resistivity_times_mean_free_path_1e-16_ohm_m2": 68.8, "lowest_plasma_frequency_eV": 1.56, "highest_plasma_frequency_eV": 2.22, "resistivity_times_mean_free_path_along_best_axis_1e-16_ohm_m2": 48.5, "resistivity_times_mean_free_path_along_worst_axis_1e-16_ohm_m2": 86.9}, "structure": {"cell": {"a": 4.605, "c": 24.864}, "sites": [["Ba", "3a", 0, 0, 0], ["Ba", "3a", 0, 0, 0.1619], ["Rh", "3a", 0, 0, 0.414], ["Ag", "3a", 0, 0, 0.7477]], "relaxed_in": "r²SCAN+rVV10", "starting_structure": "a calculated one from the Alexandria database"}, "ground_state": {"method": "r²SCAN+rVV10", "program": "dft", "energy_above_hull_meV_per_atom": 66, "magnetic_order": "none"}, "notes_on_the_results": {"notes": ["The plasma frequency is 1.56 eV in the ab plane and 2.22 along c, with a root mean square of 1.81. On their own k-mesh, these sums have 0.25 states per eV and atom at the Fermi level.", "The resistivity times λ is 86.9 × 10⁻¹⁶ Ω m² in the ab plane and 48.5 along c, with a harmonic mean of 68.8."]}, "run_times": {"this_property": ["r²SCAN+rVV10 single point with band energies, 2 runs (4 atoms, 338 k-points): 27 s (bands at 58 k-points) and 38 s (bands at 144 k-points) on 4 vCPUs (Intel Xeon).", "r²SCAN+rVV10 single point with band energies, 8 runs (4 atoms, 338 k-points): from 8 s to 42 s (both of those: bands at 320 k-points) on 16 vCPUs, summing to 3.0 min.", "BoltzTraP2, band interpolation and Boltzmann transport, 5 runs (4 atoms): from 3 s (2 bands, 58 irreducible k-points) to 55 s (3 bands, 2,891 irreducible k-points) on 4 vCPUs (AMD EPYC), summing to 72 s.", "Together these used 57 vCPU-minutes."]}}